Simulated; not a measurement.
{"series": "Core levels of the products of the adsorption of WF6 on bare oxides", "what_changes": "the oxide", "about": "These values are gathered from the members' own records, and the series may have further members that aren't given here. A pair of members is compared in the methods that have both. The methods disagree on it if two put it in opposite orders, each by more than any stated margin, and it's otherwise too close to tell if one is within that margin. Signs are counted likewise. A percentage is null where the mean size is within the margin. Agreement between methods doesn't show that they're right.", "quantities": [{"quantity": "W 4f7/2 binding energy from the clean face's vacuum level, in eV", "methods_and_checks": ["Plane-wave PAW DFT in VASP 6.6.1, as the difference of total energies with and without a core hole, corrected on a surface for the hole's periodic images. Each functional takes the same structure, which r²SCAN+rVV10 in our DFT code relaxed, mostly from a learned potential's proposal. Each element's binding energies are tied to one measured line, so the functionals' agreement on their size shows little, and it's their changes between members that test them. The runs have a frozen core, and on our test molecules r²SCAN's 2p shifts of Al, Si, P and S were on average 6 to 7% larger than all-electron PySCF's, by up to 0.6 eV, and some metals' were off by as large a share or more. A small shift whose initial- and final-state parts nearly cancel can be off by a larger one. A member with unlike atoms of an element gives the sort that its note names. Unless the quantity names an element, that atom can be of another element from one member to the next, as the one that binds comes first. Outside metals each face has its own zero, its vacuum level, so a change of binding energy between faces includes that of their potentials, and spectra wouldn't show it as it stands. Members can differ in their site and coverage, and their own records have the known errors."], "members": [{"member": "bare α-Al₂O₃(0001)", "note": "4f7/2 of W in F4W, bonded to 4 F, and to 3 O of the surface; its own record has a doubt; its sort is unchecked against measurements. Its energy was slow to settle, probably as electrons drifted into a level that the hole pulls down, so every functional's value may include some or all of that transfer. Its values, but for PBEsol's, are from a second start, which stops sooner, with less transfer of electrons, and where a transfer is real the first may be the better.", "r²SCAN": 42.3, "HSE06": 42.82, "PBEsol": 41.68}, {"member": "bare β-Ga₂O₃(010)", "note": "4f7/2 of W in F5W, bonded to 5 F, and to 2 O of the surface; its own record has a doubt; its sort is unchecked against measurements. Its energy was slow to settle, probably as electrons drifted into a level that the hole pulls down, so every functional's value may include some or all of that transfer.", "r²SCAN": 42.82, "HSE06": 43.4, "PBEsol": 42.33}, {"member": "bare monoclinic ZrO₂(-111)", "note": "4f7/2 of W in F5W, bonded to 5 F, and to 2 O of the surface; its own record has a doubt; its sort is unchecked against measurements. Its energy was slow to settle, probably as electrons drifted into a level that the hole pulls down, so every functional's value may include some or all of that transfer.", "r²SCAN": 41.94, "HSE06": 42.49, "PBEsol": 41.4}, {"member": "bare monoclinic HfO₂(-111)", "note": "4f7/2 of W in F5W, bonded to 5 F, and to 2 O of the surface; its own record has a doubt; its sort is unchecked against measurements. Its energy was slow to settle, probably as electrons drifted into a level that the hole pulls down, so every functional's value may include some or all of that transfer.", "r²SCAN": 41.69, "HSE06": 42.18, "PBEsol": 41.14}], "agreement": {"margin": 0.1, "all methods": {"on_each_member's_sign": {"agree": 4, "disagree": 0}, "on_each_pair's_order": {"agree": 6, "disagree": 0}}, "HSE06 against r²SCAN": {"on_each_member's_sign": {"agree": 4, "disagree": 0}, "on_each_pair's_order": {"agree": 6, "disagree": 0}, "mean_difference": 0.535, "mean_absolute_difference_as_percent_of_the_mean_size": 1.3, "mean_absolute_difference_in_changes_between_members_as_percent_of_their_mean_size": 8.0}, "PBEsol against r²SCAN": {"on_each_member's_sign": {"agree": 4, "disagree": 0}, "on_each_pair's_order": {"agree": 6, "disagree": 0}, "mean_difference": -0.55, "mean_absolute_difference_as_percent_of_the_mean_size": 1.3, "mean_absolute_difference_in_changes_between_members_as_percent_of_their_mean_size": 10.7}}}, {"quantity": "shift from free WF6's W bonded to 6 F, in eV", "methods_and_checks": ["Plane-wave PAW DFT in VASP 6.6.1, as the difference of total energies with and without a core hole, corrected on a surface for the hole's periodic images. Each functional takes the same structure, which r²SCAN+rVV10 in our DFT code relaxed, mostly from a learned potential's proposal. Each element's binding energies are tied to one measured line, so the functionals' agreement on their size shows little, and it's their changes between members that test them. The runs have a frozen core, and on our test molecules r²SCAN's 2p shifts of Al, Si, P and S were on average 6 to 7% larger than all-electron PySCF's, by up to 0.6 eV, and some metals' were off by as large a share or more. A small shift whose initial- and final-state parts nearly cancel can be off by a larger one. A member with unlike atoms of an element gives the sort that its note names. Unless the quantity names an element, that atom can be of another element from one member to the next, as the one that binds comes first. Outside metals each face has its own zero, its vacuum level, so a change of binding energy between faces includes that of their potentials, and spectra wouldn't show it as it stands. Members can differ in their site and coverage, and their own records have the known errors."], "members": [{"member": "bare α-Al₂O₃(0001)", "note": "4f7/2 of W in F4W, bonded to 4 F, and to 3 O of the surface; counted from free WF6's W bonded to 6 F; its own record has a doubt; its sort is unchecked against measurements. Its energy was slow to settle, probably as electrons drifted into a level that the hole pulls down, so every functional's value may include some or all of that transfer. Its values, but for PBEsol's, are from a second start, which stops sooner, with less transfer of electrons, and where a transfer is real the first may be the better.", "r²SCAN": -3.57, "HSE06": -3.63, "PBEsol": -3.5}, {"member": "bare β-Ga₂O₃(010)", "note": "4f7/2 of W in F5W, bonded to 5 F, and to 2 O of the surface; counted from free WF6's W bonded to 6 F; its own record has a doubt; its sort is unchecked against measurements. Its energy was slow to settle, probably as electrons drifted into a level that the hole pulls down, so every functional's value may include some or all of that transfer.", "r²SCAN": -3.05, "HSE06": -3.04, "PBEsol": -2.85}, {"member": "bare monoclinic ZrO₂(-111)", "note": "4f7/2 of W in F5W, bonded to 5 F, and to 2 O of the surface; counted from free WF6's W bonded to 6 F; its own record has a doubt; its sort is unchecked against measurements. Its energy was slow to settle, probably as electrons drifted into a level that the hole pulls down, so every functional's value may include some or all of that transfer.", "r²SCAN": -3.93, "HSE06": -3.96, "PBEsol": -3.78}, {"member": "bare monoclinic HfO₂(-111)", "note": "4f7/2 of W in F5W, bonded to 5 F, and to 2 O of the surface; counted from free WF6's W bonded to 6 F; its own record has a doubt; its sort is unchecked against measurements. Its energy was slow to settle, probably as electrons drifted into a level that the hole pulls down, so every functional's value may include some or all of that transfer.", "r²SCAN": -4.18, "HSE06": -4.26, "PBEsol": -4.04}], "agreement": {"margin": 0.1, "all methods": {"on_each_member's_sign": {"agree": 4, "disagree": 0}, "on_each_pair's_order": {"agree": 6, "disagree": 0}}, "HSE06 against r²SCAN": {"on_each_member's_sign": {"agree": 4, "disagree": 0}, "on_each_pair's_order": {"agree": 6, "disagree": 0}, "mean_difference": -0.04, "mean_absolute_difference_as_percent_of_the_mean_size": 1.2, "mean_absolute_difference_in_changes_between_members_as_percent_of_their_mean_size": 8.0}, "PBEsol against r²SCAN": {"on_each_member's_sign": {"agree": 4, "disagree": 0}, "on_each_pair's_order": {"agree": 6, "disagree": 0}, "mean_difference": 0.14, "mean_absolute_difference_as_percent_of_the_mean_size": 3.8, "mean_absolute_difference_in_changes_between_members_as_percent_of_their_mean_size": 10.7}}}, {"quantity": "F 1s binding energy from the clean face's vacuum level, in eV", "methods_and_checks": ["Plane-wave PAW DFT in VASP 6.6.1, as the difference of total energies with and without a core hole, corrected on a surface for the hole's periodic images. Each functional takes the same structure, which r²SCAN+rVV10 in our DFT code relaxed, mostly from a learned potential's proposal. Each element's binding energies are tied to one measured line, so the functionals' agreement on their size shows little, and it's their changes between members that test them. The runs have a frozen core, and on our test molecules r²SCAN's 2p shifts of Al, Si, P and S were on average 6 to 7% larger than all-electron PySCF's, by up to 0.6 eV, and some metals' were off by as large a share or more. A small shift whose initial- and final-state parts nearly cancel can be off by a larger one. A member with unlike atoms of an element gives the sort that its note names. Unless the quantity names an element, that atom can be of another element from one member to the next, as the one that binds comes first. Outside metals each face has its own zero, its vacuum level, so a change of binding energy between faces includes that of their potentials, and spectra wouldn't show it as it stands. Members can differ in their site and coverage, and their own records have the known errors."], "members": [{"member": "bare α-Al₂O₃(0001)", "note": "1s of F in F4W, bonded to W, and to Al of the surface; its sort is unchecked against measurements", "r²SCAN": 691.4, "HSE06": 691.36, "PBEsol": 691.35}, {"member": "bare β-Ga₂O₃(010)", "note": "1s of F in F5W, bonded to W, and to Ga of the surface; the mean of 1 at 690.88 and 1 at 691.34 in r²SCAN; its sort is unchecked against measurements", "r²SCAN": 691.11, "HSE06": 691.09, "PBEsol": 691.07}, {"member": "bare monoclinic ZrO₂(-111)", "note": "1s of F in F5W, bonded to W, and to Zr of the surface; the mean of 1 at 689.98 and 1 at 690.28 in r²SCAN; its sort is unchecked against measurements", "r²SCAN": 690.13, "HSE06": 690.14, "PBEsol": 690.14}, {"member": "bare bixbyite In₂O₃(111)", "note": "1s of F, bonded to 3 In of the surface; its sort is unchecked against measurements", "r²SCAN": 689.64, "HSE06": 689.51, "PBEsol": 689.58}, {"member": "bare monoclinic HfO₂(-111)", "note": "1s of F, bonded to 3 Hf of the surface; its sort is unchecked against measurements", "r²SCAN": 690.62, "HSE06": 690.53, "PBEsol": 690.57}], "agreement": {"margin": 0.1, "all methods": {"on_each_member's_sign": {"agree": 5, "disagree": 0}, "on_each_pair's_order": {"agree": 10, "disagree": 0}}, "HSE06 against r²SCAN": {"on_each_member's_sign": {"agree": 5, "disagree": 0}, "on_each_pair's_order": {"agree": 10, "disagree": 0}, "mean_difference": -0.054, "mean_absolute_difference_as_percent_of_the_mean_size": 0.0, "mean_absolute_difference_in_changes_between_members_as_percent_of_their_mean_size": 7.8}, "PBEsol against r²SCAN": {"on_each_member's_sign": {"agree": 5, "disagree": 0}, "on_each_pair's_order": {"agree": 10, "disagree": 0}, "mean_difference": -0.038, "mean_absolute_difference_as_percent_of_the_mean_size": 0.0, "mean_absolute_difference_in_changes_between_members_as_percent_of_their_mean_size": 3.3}}}, {"quantity": "shift from free WF6's F bonded to W, in eV", "methods_and_checks": ["Plane-wave PAW DFT in VASP 6.6.1, as the difference of total energies with and without a core hole, corrected on a surface for the hole's periodic images. Each functional takes the same structure, which r²SCAN+rVV10 in our DFT code relaxed, mostly from a learned potential's proposal. Each element's binding energies are tied to one measured line, so the functionals' agreement on their size shows little, and it's their changes between members that test them. The runs have a frozen core, and on our test molecules r²SCAN's 2p shifts of Al, Si, P and S were on average 6 to 7% larger than all-electron PySCF's, by up to 0.6 eV, and some metals' were off by as large a share or more. A small shift whose initial- and final-state parts nearly cancel can be off by a larger one. A member with unlike atoms of an element gives the sort that its note names. Unless the quantity names an element, that atom can be of another element from one member to the next, as the one that binds comes first. Outside metals each face has its own zero, its vacuum level, so a change of binding energy between faces includes that of their potentials, and spectra wouldn't show it as it stands. Members can differ in their site and coverage, and their own records have the known errors."], "members": [{"member": "bare α-Al₂O₃(0001)", "note": "1s of F in F4W, bonded to W, and to Al of the surface; counted from free WF6's F bonded to W; its sort is unchecked against measurements", "r²SCAN": -2.0, "HSE06": -2.09, "PBEsol": -1.99}, {"member": "bare β-Ga₂O₃(010)", "note": "1s of F in F5W, bonded to W, and to Ga of the surface; the mean of 1 at -2.52 and 1 at -2.05 in r²SCAN; counted from free WF6's F bonded to W; its sort is unchecked against measurements", "r²SCAN": -2.28, "HSE06": -2.37, "PBEsol": -2.27}, {"member": "bare monoclinic ZrO₂(-111)", "note": "1s of F in F5W, bonded to W, and to Zr of the surface; the mean of 1 at -3.41 and 1 at -3.11 in r²SCAN; counted from free WF6's F bonded to W; its sort is unchecked against measurements", "r²SCAN": -3.26, "HSE06": -3.31, "PBEsol": -3.2}, {"member": "bare bixbyite In₂O₃(111)", "note": "1s of F, bonded to 3 In of the surface; counted from free WF6's F bonded to W; its sort is unchecked against measurements", "r²SCAN": -3.76, "HSE06": -3.94, "PBEsol": -3.76}, {"member": "bare monoclinic HfO₂(-111)", "note": "1s of F, bonded to 3 Hf of the surface; counted from free WF6's F bonded to W; its sort is unchecked against measurements", "r²SCAN": -2.77, "HSE06": -2.92, "PBEsol": -2.77}], "agreement": {"margin": 0.1, "all methods": {"on_each_member's_sign": {"agree": 5, "disagree": 0}, "on_each_pair's_order": {"agree": 10, "disagree": 0}}, "HSE06 against r²SCAN": {"on_each_member's_sign": {"agree": 5, "disagree": 0}, "on_each_pair's_order": {"agree": 10, "disagree": 0}, "mean_difference": -0.112, "mean_absolute_difference_as_percent_of_the_mean_size": 4.0, "mean_absolute_difference_in_changes_between_members_as_percent_of_their_mean_size": 7.1}, "PBEsol against r²SCAN": {"on_each_member's_sign": {"agree": 5, "disagree": 0}, "on_each_pair's_order": {"agree": 10, "disagree": 0}, "mean_difference": 0.016, "mean_absolute_difference_as_percent_of_the_mean_size": 0.6, "mean_absolute_difference_in_changes_between_members_as_percent_of_their_mean_size": 2.9}}}, {"quantity": "shift from the substrate's own line, of a surface atom that the species has changed, in eV", "methods_and_checks": ["Plane-wave PAW DFT in VASP 6.6.1, as the difference of total energies with and without a core hole, corrected on a surface for the hole's periodic images. Each functional takes the same structure, which r²SCAN+rVV10 in our DFT code relaxed, mostly from a learned potential's proposal. Each element's binding energies are tied to one measured line, so the functionals' agreement on their size shows little, and it's their changes between members that test them. The runs have a frozen core, and on our test molecules r²SCAN's 2p shifts of Al, Si, P and S were on average 6 to 7% larger than all-electron PySCF's, by up to 0.6 eV, and some metals' were off by as large a share or more. A small shift whose initial- and final-state parts nearly cancel can be off by a larger one. A member with unlike atoms of an element gives the sort that its note names. Unless the quantity names an element, that atom can be of another element from one member to the next, as the one that binds comes first. Outside metals each face has its own zero, its vacuum level, so a change of binding energy between faces includes that of their potentials, and spectra wouldn't show it as it stands. Members can differ in their site and coverage, and their own records have the known errors."], "members": [{"member": "bare α-Al₂O₃(0001)", "note": "1s of surface O bonded to 2 Al, and to W of the species; its own record has a doubt; its sort is unchecked against measurements. Its energy was slow to settle, probably as electrons drifted into a level that the hole pulls down, so every functional's value may include some or all of that transfer.", "r²SCAN": 1.78, "HSE06": 1.9, "PBEsol": 1.67}, {"member": "bare β-Ga₂O₃(010)", "note": "2p3/2 of surface Ga bonded to 3 O, and to F of the species; the mean of 1 at -0.62 and 2 at 0.09 in r²SCAN; its sort is unchecked against measurements", "r²SCAN": -0.14, "HSE06": -0.15, "PBEsol": -0.1}, {"member": "bare monoclinic ZrO₂(-111)", "note": "3d5/2 of surface Zr bonded to 6 O, and to F of the species; its sort is unchecked against measurements", "r²SCAN": 0.27, "HSE06": 0.3, "PBEsol": 0.25}, {"member": "bare bixbyite In₂O₃(111)", "note": "3d5/2 of surface In bonded to 5 O, and to F of the species; the mean of 1 at -0.10 and 2 at 0.22 in r²SCAN; its sort is unchecked against measurements", "r²SCAN": 0.12, "HSE06": 0.11, "PBEsol": 0.12}, {"member": "bare monoclinic HfO₂(-111)", "note": "4f7/2 of surface Hf bonded to 5 O, and to 2 F of the species; its sort is unchecked against measurements", "r²SCAN": 0.59, "HSE06": 0.65, "PBEsol": 0.54}], "agreement": {"margin": 0.1, "all methods": {"on_each_member's_sign": {"agree": 4, "disagree": 0, "too_close_to_tell": 1}, "on_each_pair's_order": {"agree": 10, "disagree": 0}}, "HSE06 against r²SCAN": {"on_each_member's_sign": {"agree": 5, "disagree": 0}, "on_each_pair's_order": {"agree": 10, "disagree": 0}, "mean_difference": 0.038, "mean_absolute_difference_as_percent_of_the_mean_size": 7.9, "mean_absolute_difference_in_changes_between_members_as_percent_of_their_mean_size": 7.7}, "PBEsol against r²SCAN": {"on_each_member's_sign": {"agree": 4, "disagree": 0, "too_close_to_tell": 1}, "on_each_pair's_order": {"agree": 10, "disagree": 0}, "mean_difference": -0.028, "mean_absolute_difference_as_percent_of_the_mean_size": 7.6, "mean_absolute_difference_in_changes_between_members_as_percent_of_their_mean_size": 8.1}}}]}